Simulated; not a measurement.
{"formula": "Pu2Br2F3", "space_group": "C2/m", "property": "refractive index and optical absorption", "method": {"name": "r²SCAN by independent particles, moved to HSE06's gap, without excitons, local fields, phonons or spin–orbit coupling", "program": "dft", "known_error": "We have no test on magnets, and in our tests on 54 other crystals with direct gaps over 1.2 eV, it missed the refractive index measured below the gap by 3% on average."}, "notes": ["Spin–orbit coupling, which is left out, splits a partly filled f shell, and may change the gap and this spectrum markedly.", "The onsets share the error of HSE06's gap. We have no test on such magnets, and in our tests on four magnetic dioxides of actinides HSE06 missed the measured gap by 0.3 eV on average.", "The remaining notes are on the crystal's structure and ground state.", "A partly filled 5f shell has several states in r²SCAN, and a calculation can end in one that is up to 0.1 eV per atom above the lowest, with another gap and another ranking of the magnetic orders.", "r²SCAN puts the filled 5f levels of plutonium too high and the empty ones too low, so the real gap may be much wider than r²SCAN's, as it was by 1.5 to 2 eV in our tests of three dioxides.", "r²SCAN can choose the wrong magnetic order, or give one to a crystal that really has none."], "caution": "Some of these results are doubtful; see the notes after them.", "values": {"refractive_index_at_long_wavelengths": 2.16, "electronic_permittivity": 4.74, "refractive_index_at_589_nm": 2.18, "refractive_index_at_589_nm_by_polarisation": {"along b": 1.94, "at 20° from c": 1.98, "at 47° from a": 2.59}, "birefringence_at_long_wavelengths": 0.602, "birefringence_at_589_nm": 0.65, "abbe_number": null, "onset_of_direct_absorption_at_1_per_μm_eV": 1.61, "onset_above_band_gap_eV": 0.07, "onset_of_direct_absorption_at_10_per_μm_eV": 1.86, "direct_absorption_at_589_nm_per_μm": 8.1, "efficiency_of_an_ideal_solar_cell_0.5_μm_thick_by_direct_absorption_percent": 24.0}, "structure": {"cell": {"a": 10.976, "b": 3.949, "c": 7.223, "beta": 116.65}, "sites": [["Pu", "4i", 0.3507, 0, 0.7751], ["Br", "4i", 0.3684, 0, 0.2191], ["F", "2a", 0, 0, 0], ["F", "4i", 0.1645, 0, 0.4263]], "relaxed_in": "r²SCAN", "starting_structure": "a calculated one from the Alexandria database"}, "ground_state": {"method": "r²SCAN", "program": "dft", "energy_above_hull_meV_per_atom": 35, "magnetic_order": "antiferromagnetic"}, "notes_on_the_results": {"notes": ["Every transition is moved up by 1.07 eV, which makes the least direct gap 1.55 eV, as in HSE06. That is also its band gap, to within 0.02 eV.", "The transition across r²SCAN's least direct gap is forbidden or nearly so: its Kane energy 2|p|²/m is under 0.01 eV. No transition at that point up to 3.0 eV higher has a mean Kane energy of 1 eV.", "Some polarisation reaches 1 per μm at 1.59 eV, and at 1.80 eV all of them do, a spread of 0.21 eV. The first polarisation lies at 13° from a and the last along b, 90° apart.", "Up to 9 eV, the mean ε₂, smoothed by 0.1 eV, has peaks of 7.2 at 1.9 eV, 1.7 at 4.4 eV and 6.7 at 8.9 eV.", "Light of 589 nm lies above the direct gap, so the index there is the real part of a complex one, which we haven't tested and which can change fast with the wavelength. The mean index doesn't rise from 656 nm to 486, where it is 3.37 and 1.42, so it has no Abbe number.", "The mean indices, the absorption, its onsets and the efficiency are from n and k averaged over the three principal polarisations, whose permittivities are the eigenvalues of the complex tensor. The electronic permittivity is the mean of those eigenvalues in the static limit, and so needn't be the mean index squared. At 589 nm the three polarisations have indices of 1.94, 1.99 and 2.60, and coefficients 4πk/λ of 0.26, 1.5 and 23 per μm. The onsets that are given for single polarisations are for linear ones, which needn't be these. Where the polarisations differ much, a real film or powder can be far from their mean, depending on its grains' size and orientation.", "Sunlight (AM1.5G) offers 27.4 mA/cm² above the band gap of 1.54 eV, of which a film 500 nm thick on a mirror, with no reflection at its front, absorbs 21.0. With only the radiative loss of a perfect absorber with that gap, a film's efficiency would be 24.0%. That is as uncertain as the absorption near the edge.", "At photon energies where a polarisation has a negative ε₁ and an ε₂ under 0.05, it reflects light and hardly absorbs it, so its k counts as zero in the absorption, the onsets and the efficiency. That holds for a uniform film, and for these smeared lines, which have no far tails. Lines with tails could absorb much of that light, and so could a film of very fine grains, unless all three ε₁ are negative. Counting that k would raise the efficiency from 24.0 to 26.7%.", "The shift exceeds the gap that it corrects, so the strength of the absorption near the edge is uncertain. Where that absorption is strong, the index is uncertain too, even at long wavelengths. In a magnet one shift for all transitions is crude, and those within an ion's own shell, which colour many such crystals, are missing. With Pu, spin–orbit coupling could lower the edge by anything from almost nothing to about 1.2 eV, and no value from this spectrum is corrected for that. If p, d or f levels of Pu form a band edge, spin–orbit coupling mixes them, which can brighten a weak or forbidden transition, though not one that parity forbids, and can shrink the spread between polarisations. r²SCAN misplaces the f levels of Pu, so the transitions from or to them are unreliable.", "The remaining notes are on the crystal's structure and ground state.", "The ground state's moments on plutonium are the spins alone, without the orbital moments that spin–orbit coupling brings. The real moments on plutonium, and their order, may be quite different, or they may vanish.", "The ground state's band edges weren't searched for again with spin–orbit coupling, so its gap with that may be too wide."]}, "run_times": {"this_property": ["HSE06 single point with band energies, 2 runs (28 atoms, 18 k-points, bands at 8 k-points, spin-polarised): 15 to 57 min each on 32 vCPUs (Intel Xeon).", "PBEsol+U single point, 2 runs (28 atoms, 6 k-points, spin-polarised): 1.8 to 12 min each on 4 vCPUs (Intel Xeon).", "PBEsol+U search for the lowest filling of the orbitals (28 atoms, 6 k-points, spin-polarised, light settings): 7.3 min on 16 vCPUs (AMD EPYC).", "r²SCAN single point with independent-particle optics, 2 runs (28 atoms, 72 k-points, spin-polarised): 52 s (1 k-point for the optics, 130 empty bands) and 27 min (204 empty bands, k·p interpolation between the k-points) on 16 vCPUs (AMD EPYC).", "Together these used 49 vCPU-hours."]}}